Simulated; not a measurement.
{"formula": "Ti2FeRh2CuAl2", "space_group": "P-4m2", "property": "electron–phonon coupling and superconductivity", "method": {"name": "An attempt at harmonic phonons and their coupling to the electrons by linear response in r²SCAN, without spin–orbit coupling, and then at the isotropic Eliashberg equations, with an assumed μ* of 0.13, the conventional value (arXiv:cond-mat/9604124), which we take at the phonons' root mean square energy", "program": "dft", "known_error": "In our tests on 39 superconductors it gave 0.3 to 5.5 times the measured transition temperature, and typically 1.3 times, on 20 its λ was typically 1.5 times the value inferred from experiment, and a few metals that hardly superconduct, or don't, got transitions of up to 12 K."}, "notes": ["The remaining notes are on the crystal's structure and ground state.", "r²SCAN puts the magnetic metals Cr, Fe and Co too low in energy beside many of their compounds, so one that has been made can seem unstable, most of all where that element is among its competing phases.", "r²SCAN can give a metal moments that are too large, or that the real one lacks, and can choose the wrong order."], "caution": "Some of these results are doubtful; see the notes after them.", "structure": {"cell": {"a": 4.24, "c": 6.038}, "sites": [["Ti", "2g", 0, 0.5, 0.2414], ["Fe", "1a", 0, 0, 0], ["Rh", "1b", 0.5, 0.5, 0], ["Rh", "1d", 0, 0, 0.5], ["Cu", "1c", 0.5, 0.5, 0.5], ["Al", "2g", 0, 0.5, 0.7509]], "relaxed_in": "r²SCAN", "starting_structure": "a calculated one from the Open Quantum Materials Database"}, "values": {"electron_phonon_coupling_lambda": null, "superconducting_temperature_K": null}, "ground_state": {"method": "r²SCAN", "program": "dft", "energy_above_hull_meV_per_atom": 12, "magnetic_order": "antiferromagnetic"}, "notes_on_the_results": {"notes": ["No value is given. The ground state has moments, which a run in PBEsol didn't keep, and this calculation is of the crystal without them.", "The run's numbers follow all the same. They may be far off.", "The DFT code relaxed the crystal again in r²SCAN, where its volume is 1.3% smaller. Linear response gave its harmonic phonons and their coupling to the electrons, on a mesh that stands for a supercell 12 Å wide. The electrons' smearing of 0.4 eV, with which the phonons were calculated, can hide a weak charge-density wave. For the sums over the Fermi surface, the phonons and their coupling were interpolated onto a much denser mesh.", "Coupling: λ = 0.22, with 0.39 states per eV per atom at r²SCAN's Fermi level. The density of states is averaged over much less than 0.1 eV, and a mean over that range differs from it. The phonons that couple have a logarithmic mean of 19.7 meV and a root mean square of 24.1 meV, so λ⟨ω²⟩ = 128 meV². That product goes inversely as the mass of the atoms that move, so it weighs light atoms most, and compares the strength of scattering only between crystals of like masses. The highest phonon is 47.5 meV.", "Phonons under 17.6 meV give half of λ. By wavevector, the 42% of the zone that couples most strongly gives half. The three lowest of the 24 branches give 33%. By the atoms that move, Ti gives 0.04, Fe gives 0.02, Rh gives 0.07, Cu gives 0.06 and Al gives 0.03.", "Transition: the isotropic Eliashberg equations give none down to 0.1 K with an assumed repulsion of μ* = 0.13, or even 0.10.", "The coupling makes the electrons 1 + λ = 1.22 times as heavy, and with that their heat capacity over the temperature is γ = 8.89 mJ/(mol K²) per formula unit. The bands alone give a plasma energy of E = 2.8 eV and a Fermi speed of v = 0.32 × 10⁶ m/s, in the mean over directions. With no isotropic transition, no gap, penetration depth or coherence length is given.", "With an eighth of the points on the mesh for the Fermi surface, λ comes out within 1%. The full mesh's density of states is within 3% of the converged one. The phonons' own mesh wasn't refined. At q = (0.5, 0, 0), q = (0.5, 0, 0.5), q = (0.5, 0.5, 0) and q = (0.5, 0.5, 0.5) in the reciprocal axes of the cell that is given, where a distortion would double the primitive cell, the phonons are merely interpolated, so an instability there could be missed."]}, "run_times": {"this_property": ["r²SCAN single point, 2 runs (8 atoms): 14 s (96 k-points) and 32 s (810 k-points) on 4 vCPUs (Intel Xeon).", "r²SCAN relaxation (8 atoms, 384 k-points, 6 steps): 36 s on 4 vCPUs (Intel Xeon).", "r²SCAN DFPT electron–phonon coupling with its ground state, Boltzmann resistivity and Eliashberg equations (8 atoms, 486 k-points, 18-point q-mesh, 9,216-point fine k- and q-mesh): 11 min on 60 vCPUs (Intel Xeon).", "Together these used 11 vCPU-hours."]}}